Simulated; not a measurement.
{"formula": "Mg2SeS", "space_group": "P-4m2", "property": "spin–orbit splittings at the band edges", "method": {"name": "r²SCAN with spin–orbit coupling", "program": "dft", "known_error": "In our tests on 11 semiconductors with no atom heavier than tellurium, r²SCAN's split-off energies were typically 5% under the measured ones (in Carrier and Wei, arXiv:cond-mat/0403409), while its gaps are usually too narrow, and its spin splittings have had only one test against measurement (Sakano et al., arXiv:1205.3005)."}, "notes": ["The bands, and so the gap, were made self-consistent with spin–orbit coupling, with no atom moved.", "The remaining notes are on the crystal's structure and ground state.", "The gap in r²SCAN is typically 20 to 30% too narrow, by our tests."], "values": {"r²SCAN_gap_without_the_coupling_eV": 3.47, "r²SCAN_gap_with_the_coupling_eV": 3.38, "valence_top_at": "Γ", "conduction_bottom_at": "Γ", "valence_split_off_energy_eV": 0.27, "valence_spin_splitting_meV": 0, "valence_spin_splitting_coefficient_α_eV_Å": "under 0.05", "conduction_spin_splitting_meV": 0, "conduction_spin_splitting_coefficient_α_eV_Å": "under 0.05"}, "structure": {"cell": {"a": 4.106, "c": 5.797}, "sites": [["Mg", "2g", 0, 0.5, 0.2627], ["Se", "1a", 0, 0, 0], ["S", "1c", 0.5, 0.5, 0.5]], "relaxed_in": "r²SCAN", "starting_structure": "a calculated one from the Materials Project"}, "ground_state": {"method": "r²SCAN", "program": "dft", "energy_above_hull_meV_per_atom": 26, "magnetic_order": "none"}, "notes_on_the_results": {"notes": ["Without the coupling, the valence edge at Γ has three levels within 111 meV. With it, the second pair of levels there lies 84 meV lower than the first, and the third 328 meV lower. That fits one threefold level which the crystal field has split, with a split-off energy of 270 meV, though the levels' orbitals weren't examined.", "Without the coupling, the conduction edge isn't a threefold level that lies clear of the other bands, so it gets no split-off energy.", "Spins at the valence edge: the band's two branches lie within 1 meV of each other. Near Γ they have no splitting that is linear in k, or one with a coefficient under 0.05 eV Å.", "Spins at the conduction edge: the band's two branches lie within 1 meV of each other. Near Γ they have no splitting that is linear in k, or one with a coefficient under 0.05 eV Å."]}, "run_times": {"this_property": ["r²SCAN+SOC single point with band energies (4 atoms, 96 k-points, with a search for the band edges over many further k-points): 11 s on 16 vCPUs (Intel Xeon)."]}}